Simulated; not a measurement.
{"material": "amorphous SiO₂/largely crystalline HfO₂ with an oxide layer of 50% Ca and 50% Mg", "family": "dipole layers between amorphous silica and largely crystalline hafnia", "design": {"dopant": "Mg", "codopant": "Ca", "share": 50}, "added_cations_1e14_per_cm2": {"Ca": 3.63, "Mg": 3.63}, "method": "Learned potentials made this structure. NEP89 quenched the two films, and PET-MAD relaxed them, and then, with every mass set to 25 u, melted the middle of the stack at 5000 K, held it at 3200 K for 4.5 ps, cooled it to 1400 K in 9 ps and then to 100 K, and relaxed it. r²SCAN at 500 eV (PAW, Γ point, dipole correction) then relaxed it for up to 12 steps, towards 0.12 eV/Å. Atoms tagged 0 stayed where the potentials put them, and those tagged 2 moved as one body. The undoped stacks' and crystalline oxides' values were calculated beforehand in the DFT code, with the same PAW files. A threshold shift is the vacuum step of a blank, which is the same stack with a layer of HfO₂, less this stack's.", "check_against_measurements": "This method missed its check: for six elements, differences between mean shifts were 0.32 V off, where 0.25 was allowed and predicting no change gives 0.44. That supports a large change's direction, and not its size. The other quantities are unchecked. No measured shift was compared for Ca.", "limits": "There is no silicon channel, gate metal or fixed charge, and the layer was put at the interface by hand. The potentials have no explicit long-range electrostatics. PET-MAD's energies favour large dipoles more than r²SCAN's do, so it probably exaggerates differences between layers. The slab's free faces can set its gap. The melt's height is fixed by an assumed volume for each oxide, which the added thickness mostly repeats.", "note": "This is one small glass. Its step scatters from glass to glass by 0.6 to 1.2 V, depending on the layer, so only the mean of many is a prediction. A state's shares are as the DFT code divides it among the atoms, and another division would give other shares.", "zero_of_the_shifts": "The blank only adds HfO₂ to HfO₂, which should shift nothing, yet its vacuum step lies 0.26 ± 0.05 V from that of the stack with no layer, for an unknown cause. So the zero of these shifts is unsure by about that much, and those from the blank were mostly more negative than the measured ones.", "threshold_shift_of_all_cells_V": {"mean": -0.598, "standard_error": 0.076, "cells": 128, "mean_from_the_stack_with_no_layer": -0.333}, "r2SCAN": {"vacuum_step_hafnia_less_silica_eV": -0.13, "slab_gap_eV": 4.004, "highest_filled_state_shares": {"O": 0.94, "Si": 0.03, "Hf": 0.01, "Ca": 0.01, "Mg": 0.0}, "lowest_empty_state_shares": {"O": 0.69, "Si": 0.23, "Hf": 0.04, "Ca": 0.02, "Mg": 0.02}, "threshold_shift_V": -0.418, "largest_force_left_eV_per_angstrom": 0.099, "dopants": {"Ca": {"effective_coordination_number": 5.21, "oxygen_bond_angstrom": 2.335, "share_of_its_oxygens_on_Si": 0.45, "share_of_its_oxygens_on_Hf": 0.7}, "Mg": {"effective_coordination_number": 4.34, "oxygen_bond_angstrom": 2.024, "share_of_its_oxygens_on_Si": 0.31, "share_of_its_oxygens_on_Hf": 0.69}}, "Si_O_Si_bridges": 42, "oxygens_on_one_Si": 12, "O_O_bonds": 0}, "structure_from_the_learned_potentials": {"cell_angstrom": [10.5, 10.5, 28.0], "elements": "O O Si Si O O O O O Si O O O Si Si Si O O Si O Si O O Si O Si O Si O O O O O O O Si Si O Si O Si Si Si O O O Si Si O Si O O O O Si O O Si O O O O O O Si O O O O O Si O Hf O O O O Hf Hf Hf O O O O O Hf O Hf O Hf O O O O Hf Hf O O Hf O O O Hf Hf Hf O O O O Hf O O Hf O O Hf Hf O O O O O O O O Hf O Hf O O O O Hf O O O Hf Hf O Hf O O Hf O Ca Mg O Mg O Ca Ca O O Ca O O Mg O O Mg", "tags": "0101110001010011111010110011101101100000001000010100000110111011010100112212122211112121211122221212111212221122211211221221111211121221222112121111111111111111", "positions_angstrom": [[4.548, 9.423, 6.128], [9.715, 3.671, 9.242], [1.286, 8.733, 8.737], [0.658, 0.883, 9.712], [2.8, 2.785, 12.879], [2.617, 3.965, 15.259], [8.358, 1.677, 8.298], [8.595, 7.397, 7.592], [8.01, 4.345, 7.403], [4.376, 5.449, 9.905], [7.079, 8.586, 5.638], [9.65, 0.584, 10.206], [4.397, 6.359, 8.515], [4.321, 5.8, 7.018], [4.254, 7.22, 12.298], [5.249, 1.272, 15.33], [8.784, 8.627, 9.781], [9.142, 3.964, 11.826], [9.639, 4.74, 10.477], [0.946, 1.65, 8.28], [9.313, 7.306, 9.036], [2.76, 8.645, 8.05], [5.99, 1.448, 9.543], [1.957, 3.755, 13.857], [8.089, 6.135, 5.412], [7.242, 4.876, 6.059], [4.69, 8.752, 12.334], [4.657, 2.402, 9.481], [8.818, 0.024, 15.722], [6.336, 0.711, 5.156], [5.005, 6.333, 11.108], [3.998, 1.785, 10.831], [6.229, 2.314, 7.196], [8.642, 2.334, 13.982], [1.849, 5.146, 13.036], [0.662, 1.818, 6.67], [0.393, 9.435, 6.062], [3.767, 2.085, 8.13], [6.037, 2.273, 5.598], [2.039, 2.406, 6.094], [8.977, 3.139, 7.867], [6.831, 1.205, 8.196], [2.68, 1.665, 11.766], [0.237, 0.528, 5.763], [6.647, 10.227, 7.575], [4.456, 2.57, 5.457], [3.451, 2.866, 6.713], [8.881, 9.792, 10.884], [1.895, 8.942, 5.621], [1.932, 5.731, 11.542], [9.952, 2.892, 6.584], [6.951, 3.549, 5.086], [3.434, 4.455, 6.995], [9.718, 8.455, 5.469], [8.378, 7.651, 6.004], [5.052, 3.978, 9.6], [1.355, 1.818, 10.841], [3.227, 8.516, 6.476], [9.835, 9.254, 12.092], [0.488, 5.509, 10.91], [2.721, 0.214, 12.449], [3.613, 6.975, 6.148], [3.702, 5.3, 17.503], [4.438, 6.644, 13.789], [6.135, 9.835, 6.078], [8.797, 6.0, 9.854], [0.512, 7.299, 8.914], [9.088, 4.932, 14.383], [0.296, 9.447, 7.676], [5.799, 5.492, 6.452], [9.341, 3.703, 13.444], [1.374, 9.864, 9.912], [1.498, 0.172, 21.384], [5.333, 8.926, 20.905], [9.595, 7.583, 15.276], [0.13, 0.176, 22.857], [1.042, 7.182, 19.258], [9.335, 1.922, 22.484], [1.497, 7.172, 21.383], [9.335, 8.921, 22.487], [9.076, 5.55, 17.442], [6.37, 5.327, 17.035], [6.532, 0.194, 19.243], [7.466, 10.234, 11.514], [5.378, 7.175, 22.863], [7.84, 0.074, 17.547], [8.19, 0.172, 22.912], [5.316, 5.528, 18.719], [2.61, 1.922, 21.1], [0.009, 5.227, 18.763], [6.146, 3.589, 19.087], [1.371, 0.275, 19.222], [0.13, 7.175, 22.857], [8.19, 3.673, 22.911], [4.082, 8.921, 22.488], [6.746, 7.172, 21.389], [8.626, 2.079, 17.193], [0.082, 5.428, 20.9], [2.708, 0.18, 17.357], [7.858, 1.923, 21.1], [3.984, 7.183, 19.194], [0.183, 0.232, 14.137], [10.006, 1.864, 15.611], [1.497, 3.672, 21.383], [5.246, 8.807, 18.693], [8.189, 7.172, 22.914], [5.378, 0.174, 22.861], [7.859, 5.423, 21.1], [6.522, 9.039, 17.154], [5.129, 1.744, 18.718], [7.86, 8.922, 21.101], [5.378, 3.674, 22.863], [4.082, 5.422, 22.489], [9.279, 0.34, 19.025], [1.328, 3.688, 19.219], [4.083, 1.921, 22.49], [1.166, 9.567, 12.906], [6.543, 7.148, 19.201], [0.083, 8.927, 20.9], [5.332, 5.427, 20.906], [1.181, 5.742, 17.088], [0.13, 3.674, 22.855], [2.937, 3.673, 22.911], [3.386, 2.151, 17.802], [0.416, 3.147, 13.924], [10.312, 2.125, 18.712], [9.192, 3.675, 19.214], [6.747, 0.171, 21.389], [3.796, 0.491, 15.667], [5.879, 0.24, 14.156], [1.381, 8.817, 17.298], [2.938, 0.172, 22.912], [2.581, 7.078, 17.774], [0.082, 1.927, 20.898], [2.611, 8.923, 21.097], [0.748, 0.668, 16.726], [9.334, 5.422, 22.485], [6.746, 3.673, 21.389], [5.331, 1.928, 20.905], [0.002, 9.19, 15.741], [4.041, 10.461, 18.868], [2.937, 7.172, 22.91], [0.096, 9.224, 18.892], [2.61, 5.423, 21.098], [7.755, 7.191, 16.799], [7.821, 3.966, 17.725], [3.833, 8.565, 17.034], [5.596, 10.385, 12.122], [0.351, 3.172, 16.91], [8.202, 0.182, 13.619], [4.79, 4.825, 15.295], [9.204, 8.825, 17.563], [2.585, 7.232, 11.786], [4.199, 8.89, 14.744], [1.704, 8.643, 14.505], [6.022, 1.23, 16.872], [2.278, 3.814, 17.202], [2.904, 5.012, 10.448], [5.266, 2.768, 14.868], [10.157, 5.759, 15.744]]}, "structure_after_r2SCAN": {"cell_angstrom": [10.5, 10.5, 28.0], "elements": "O O Si Si O O O O O Si O O O Si Si Si O O Si O Si O O Si O Si O Si O O O O O O O Si Si O Si O Si Si Si O O O Si Si O Si O O O O Si O O Si O O O O O O Si O O O O O Si O Hf O O O O Hf Hf Hf O O O O O Hf O Hf O Hf O O O O Hf Hf O O Hf O O O Hf Hf Hf O O O O Hf O O Hf O O Hf Hf O O O O O O O O Hf O Hf O O O O Hf O O O Hf Hf O Hf O O Hf O Ca Mg O Mg O Ca Ca O O Ca O O Mg O O Mg", "tags": "0101110001010011111010110011101101100000001000010100000110111011010100112212122211112121211122221212111212221122211211221221111211121221222112121111111111111111", "positions_angstrom": [[4.548, 9.423, 6.128], [9.745, 3.697, 9.198], [1.286, 8.733, 8.737], [0.674, 0.892, 9.708], [2.825, 2.887, 12.782], [2.683, 4.057, 15.148], [8.358, 1.677, 8.298], [8.595, 7.397, 7.592], [8.01, 4.345, 7.403], [4.418, 5.443, 9.89], [7.079, 8.586, 5.638], [9.667, 0.609, 10.179], [4.397, 6.359, 8.515], [4.321, 5.8, 7.018], [4.291, 7.296, 12.194], [5.292, 1.41, 15.158], [8.782, 8.67, 9.708], [9.149, 4.012, 11.747], [9.67, 4.774, 10.422], [0.946, 1.65, 8.28], [9.318, 7.328, 9.028], [2.76, 8.645, 8.05], [5.989, 1.449, 9.533], [1.995, 3.855, 13.766], [8.089, 6.135, 5.412], [7.242, 4.876, 6.059], [4.734, 8.822, 12.155], [4.67, 2.418, 9.466], [8.874, 0.136, 15.568], [6.336, 0.711, 5.156], [5.058, 6.327, 11.077], [4.016, 1.801, 10.804], [6.229, 2.314, 7.196], [8.671, 2.421, 13.878], [1.883, 5.257, 12.968], [0.662, 1.818, 6.67], [0.393, 9.435, 6.062], [3.767, 2.085, 8.13], [6.037, 2.273, 5.598], [2.039, 2.406, 6.094], [8.977, 3.139, 7.867], [6.831, 1.205, 8.196], [2.699, 1.705, 11.743], [0.237, 0.528, 5.763], [6.647, 10.227, 7.575], [4.456, 2.57, 5.457], [3.451, 2.866, 6.713], [8.885, 9.81, 10.832], [1.895, 8.942, 5.621], [1.974, 5.776, 11.455], [9.952, 2.892, 6.584], [6.951, 3.549, 5.086], [3.434, 4.455, 6.995], [9.718, 8.455, 5.469], [8.378, 7.651, 6.004], [5.103, 3.983, 9.56], [1.374, 1.836, 10.816], [3.227, 8.516, 6.476], [9.831, 9.236, 12.012], [0.536, 5.519, 10.823], [2.765, 0.263, 12.426], [3.613, 6.975, 6.148], [3.772, 5.433, 17.34], [4.449, 6.777, 13.703], [6.135, 9.835, 6.078], [8.805, 6.026, 9.836], [0.512, 7.299, 8.914], [9.132, 5.03, 14.271], [0.296, 9.447, 7.676], [5.799, 5.492, 6.452], [9.364, 3.785, 13.356], [1.385, 9.869, 9.91], [1.582, 0.316, 21.197], [5.417, 9.071, 20.718], [9.6, 7.712, 15.094], [0.214, 0.32, 22.67], [1.13, 7.312, 19.078], [9.419, 2.066, 22.297], [1.581, 7.317, 21.196], [9.419, 9.065, 22.3], [9.139, 5.703, 17.282], [6.431, 5.463, 16.846], [6.605, 0.334, 19.054], [7.469, 10.286, 11.409], [5.462, 7.32, 22.676], [7.895, 0.203, 17.38], [8.274, 0.316, 22.725], [5.395, 5.673, 18.535], [2.694, 2.066, 20.913], [0.081, 5.373, 18.589], [6.222, 3.733, 18.898], [1.444, 0.409, 19.028], [0.214, 7.319, 22.67], [8.274, 3.817, 22.724], [4.166, 9.065, 22.301], [6.83, 7.317, 21.202], [8.68, 2.201, 17.03], [0.167, 5.572, 20.712], [2.771, 0.314, 17.205], [7.942, 2.067, 20.913], [4.059, 7.333, 19.002], [0.212, 0.303, 13.954], [10.067, 1.965, 15.477], [1.582, 3.817, 21.196], [5.304, 8.957, 18.514], [8.273, 7.316, 22.726], [5.462, 0.318, 22.674], [7.943, 5.568, 20.912], [6.552, 9.186, 16.946], [5.2, 1.889, 18.543], [7.944, 9.066, 20.914], [5.462, 3.818, 22.676], [4.166, 5.566, 22.302], [9.351, 0.474, 18.847], [1.399, 3.838, 19.037], [4.167, 2.065, 22.302], [1.186, 9.6, 12.776], [6.625, 7.299, 18.998], [0.167, 9.071, 20.713], [5.416, 5.571, 20.718], [1.246, 5.878, 16.908], [0.214, 3.818, 22.668], [3.021, 3.817, 22.724], [3.46, 2.289, 17.644], [0.454, 3.247, 13.808], [10.365, 2.268, 18.56], [9.258, 3.821, 19.04], [6.831, 0.316, 21.202], [3.838, 0.651, 15.494], [5.907, 0.345, 13.999], [1.419, 8.934, 17.128], [3.022, 0.316, 22.724], [2.646, 7.215, 17.596], [0.167, 2.071, 20.711], [2.695, 9.067, 20.91], [0.82, 0.763, 16.53], [9.418, 5.566, 22.298], [6.83, 3.817, 21.202], [5.415, 2.072, 20.718], [0.038, 9.29, 15.59], [4.117, 10.612, 18.706], [3.021, 7.316, 22.723], [0.154, 9.364, 18.715], [2.694, 5.567, 20.911], [7.792, 7.326, 16.64], [7.896, 4.104, 17.539], [3.863, 8.744, 16.872], [5.602, 10.483, 11.986], [0.424, 3.277, 16.756], [8.217, 0.283, 13.5], [4.845, 4.935, 15.16], [9.242, 8.947, 17.41], [2.637, 7.279, 11.631], [4.251, 9.033, 14.604], [1.737, 8.697, 14.36], [6.075, 1.374, 16.681], [2.342, 3.941, 17.076], [2.945, 4.995, 10.407], [5.33, 2.891, 14.642], [10.21, 5.91, 15.588]]}, "run_times": ["melt and quench of 2 cells with the learned potential PET-MAD, 64 runs (160 atoms): 2,110 to 10,808 s each on 4 vCPUs (AMD EPYC, Intel Xeon).", "r²SCAN relaxation, 128 runs (160 atoms): 82 to 822 s each on 16 vCPUs (AMD EPYC, Intel Xeon).", "HSE06 single point, 4 runs (160 atoms): 378 to 899 s each on 16 vCPUs (AMD EPYC, Intel Xeon)."]}